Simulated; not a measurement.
{"material": "amorphous Si₆₅Na₃₅ oxide", "nominal_atomic_percent": {"Na": 14.14, "O": 59.6, "Si": 26.26}, "how_its_cells_were_made": "The learned potential PET-MAD-S 1.6 cooled 6 melts of about 99 atoms (starting temperature 3800 to 4200 K) at 84 to 93 K/ps, with its pressure corrected to DFT's, to 45% of their starting temperature, and then to 300 K in a few ps. VASP, in r²SCAN+rVV10 without spin, then relaxed each glass's atoms and volume at 0 K. Springs kept the hot anions from pairing. So fast a quench leaves more disorder than a real glass has, and the composition may really crystallise or unmix.", "cell": "Number 4 of 6. One cell's values scatter about the glass's.", "atoms_in_the_cell": {"Na": 14, "O": 59, "Si": 26}, "structure": {"method": "A learned potential's quench, last relaxed in r²SCAN+rVV10 by our DFT code.", "cubic_cell_side_angstrom": 11.253, "positions_angstrom": {"Na": [[6.39, 2.71, 4.56], [2.46, 7.36, 0.74], [9.44, 9.07, 0.57], [7.8, 10.98, 3.64], [0.59, 9.7, 9.84], [10.11, 10.0, 7.23], [7.69, 2.7, 1.84], [8.75, 3.38, 6.01], [9.86, 0.79, 1.73], [8.11, 8.46, 4.86], [1.86, 9.55, 5.35], [0.53, 1.54, 10.93], [5.89, 3.2, 7.55], [4.14, 1.05, 9.93]], "O": [[5.83, 4.15, 0.94], [9.5, 9.72, 9.66], [3.13, 0.96, 3.9], [3.4, 6.51, 6.22], [0.03, 7.91, 4.49], [7.69, 3.01, 10.8], [7.85, 6.22, 4.06], [5.15, 11.18, 0.65], [10.25, 5.39, 4.6], [1.01, 2.31, 4.8], [9.52, 5.04, 7.65], [7.28, 1.78, 6.34], [6.0, 7.7, 10.13], [5.56, 5.12, 3.44], [8.3, 10.5, 5.73], [2.25, 5.56, 4.07], [4.3, 10.03, 2.96], [1.46, 7.45, 10.12], [1.02, 9.7, 3.04], [10.65, 6.03, 11.08], [2.41, 4.04, 6.23], [9.52, 9.32, 3.0], [1.79, 0.56, 9.51], [10.03, 2.84, 0.81], [5.33, 6.29, 7.97], [6.56, 4.57, 5.84], [7.69, 0.41, 1.54], [10.41, 7.22, 8.82], [9.4, 0.99, 10.42], [8.43, 3.65, 3.69], [5.86, 6.74, 1.36], [5.23, 3.0, 9.76], [2.61, 10.67, 1.09], [1.1, 10.38, 7.29], [4.62, 8.64, 7.17], [4.3, 8.7, 0.68], [9.62, 7.3, 6.37], [5.82, 7.07, 5.39], [5.8, 0.75, 3.92], [11.24, 7.6, 1.85], [9.53, 5.6, 2.13], [8.52, 0.32, 8.07], [6.74, 5.21, 9.91], [10.0, 3.21, 9.39], [2.17, 1.59, 7.07], [0.01, 10.56, 0.74], [7.14, 10.97, 10.24], [7.8, 7.01, 8.28], [0.98, 1.04, 2.45], [1.0, 5.23, 1.78], [0.84, 6.19, 6.23], [0.6, 5.06, 8.98], [3.59, 5.42, 1.78], [6.86, 9.2, 0.9], [2.44, 3.23, 2.76], [6.15, 10.8, 7.24], [4.12, 10.46, 5.46], [3.67, 10.95, 8.0], [0.03, 3.22, 7.08]], "Si": [[6.28, 3.79, 10.6], [4.69, 10.25, 6.98], [6.46, 6.55, 9.08], [9.27, 2.59, 10.71], [4.45, 0.0, 4.07], [8.99, 5.11, 3.57], [1.14, 10.77, 1.79], [2.06, 0.19, 7.99], [9.29, 6.65, 7.84], [10.72, 4.12, 8.32], [2.31, 4.83, 2.63], [10.95, 8.68, 3.07], [10.8, 6.67, 5.4], [5.8, 8.06, 0.43], [6.79, 10.85, 0.55], [10.89, 6.05, 1.41], [4.82, 7.13, 6.68], [1.4, 2.75, 6.33], [0.29, 6.49, 9.77], [2.25, 5.55, 5.69], [4.1, 10.18, 1.37], [7.56, 0.26, 6.73], [5.23, 5.34, 1.87], [6.45, 5.68, 4.74], [8.66, 11.05, 9.58], [1.89, 1.89, 3.5]]}}, "density": {"method": "The volume that VASP's r²SCAN+rVV10 gave after the learned potential's quench.", "known_error": "It was 4% from the measured density (root mean square) in 45 oxide glasses and dense films.", "g_per_cm3": 2.33}, "thermal_conductivity": {"method": "Calculated by the harmonic theory of Allen and Feldman, in r²SCAN+rVV10 without spin, by our plane-wave PAW DFT code. That relaxed the cell's atoms again at its volume, to 0.003 eV/Å, and found its force constants by perturbation theory, at 500 eV and Γ. They were interpolated to 4×4×4 wavevectors, with the long-ranged forces of the Born charges. A mode's diffusivity sums its couplings to the others by the heat flux, and we gave that sum's delta function a Gaussian's standard deviation of 1.3 meV, which is four spacings of the lower half of the modes. The modes have Bose–Einstein statistics, and the structure is frozen at every temperature. Anharmonicity, the long free paths of sound waves, any electrons' heat and a film's interfaces are left out.", "known_error": "It usually reads low, and it failed its check on films. For about 55 bulk oxide glasses at room temperature, it gave a median 0.8 of the measured value, and 0.65 to 1.1 for eight in ten. About a quarter of those were measured as diffusivities, which we multiplied by our own heat capacities. For 19 oxide and nitride films the median was 0.8 too, but that range was 0.5 to 1.6, and it predicted the changes between one laboratory's films no better than assuming none. In–Zn and In–Ga–Zn oxides read 0.45 to 0.75, and no oxide of Hf or Zr could be checked. Other temperatures are nearly unchecked, and the cold values can be much lower still, as Si₃N₄'s was at 100 K.", "cautions": ["Some of these results are doubtful; see the notes after them."], "at_300_k_w_per_m_k": 0.893, "along_x_y_and_z_at_300_k_w_per_m_k": [0.85, 0.858, 0.97], "by_temperature_w_per_m_k": {"100 K": 0.487, "150 K": 0.652, "200 K": 0.761, "250 K": 0.837, "300 K": 0.893, "400 K": 0.969, "500 K": 1.02, "600 K": 1.05}, "notes_on_the_results": {"cautions": ["In this cell, some interpolated modes away from Γ are imaginary, and are left out."]}}, "dielectric_response": {"method": "Perturbation theory in r²SCAN+rVV10 by our DFT code, on a shifted 2×2×2 mesh, with the ions' part from the harmonic modes at Γ. One soft mode can dominate that part in a cell.", "known_error": "These weren't themselves checked against measurements. In 356 oxide cells both constants were a median 2% above those of a method in VASP, whose static constant erred by about 25% against measured oxides. That one was 1.6 to 1.8 times too high for five of nine films with much La or Zr, and only 0.4 to 0.6 of the four highest measured constants, those of Nb₂O₅, SrTa₂O₆, LaLuO₃ and a bismuth borate.", "electronic_dielectric_constant": 2.2, "static_dielectric_constant": 5.64, "mean_born_charges_e": {"Na": 1.05, "O": -1.62, "Si": 3.1}}, "run_times": ["r²SCAN+rVV10 relaxation, perturbation theory with a field and Allen–Feldman sums in our DFT code (99 atoms): 439 s on 16 vCPUs (AMD EPYC)."]}